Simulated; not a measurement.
{"formula": "Cs2TlBr5", "space_group": "Pnma", "property": "band gap", "method": {"name": "HSE06, without phonons or spin–orbit coupling, but for the values that name the coupling", "program": "dft", "known_error": "In our tests on 150 semiconductors to which it gave 1 to 4 eV, HSE06 missed the measured gap by 0.3 eV on average, and was up to about 1 eV too narrow in ionic ones."}, "notes": ["The change that spin–orbit coupling makes to the gap is from HSE06 made self-consistent with it."], "structure": {"cell": {"a": 13.193, "b": 7.773, "c": 23.323}, "sites": [["Cs", "4c", 0.0346, 0.25, 0.2303], ["Cs", "4c", 0.2273, 0.25, 0.6877], ["Cs", "4c", 0.3799, 0.25, 0.4662], ["Cs", "4c", 0.3833, 0.25, 0.9015], ["Tl", "4c", 0.0565, 0.25, 0.8608], ["Tl", "4c", 0.3966, 0.25, 0.0889], ["Br", "4c", 0.0898, 0.25, 0.3848], ["Br", "4c", 0.1398, 0.25, 0.969], ["Br", "4c", 0.3047, 0.25, 0.1871], ["Br", "4c", 0.472, 0.25, 0.7555], ["Br", "8d", 0.0823, 0.5066, 0.1068], ["Br", "8d", 0.1348, 0.0347, 0.5356], ["Br", "8d", 0.1893, -0.0009, 0.8252]], "relaxed_in": "r²SCAN+rVV10", "starting_structure": "a measured one from the Crystallography Open Database"}, "values": {"band_gap_eV": 2.06, "gap_type": "direct", "valence_top_at": "Γ", "conduction_bottom_at": "Γ", "least_direct_gap_eV": 2.06, "band_gap_with_spin_orbit_eV": 2.02, "least_direct_gap_with_spin_orbit_eV": 2.02}, "ground_state": {"method": "r²SCAN+rVV10", "program": "dft", "energy_above_hull_meV_per_atom": 5, "band_gap_eV": 1.43, "band_gap_with_spin_orbit_eV": 1.38, "magnetic_order": "none"}, "run_times": {"this_property": ["HSE06 single point (64 atoms, 4 k-points): 82 s on 32 vCPUs (AMD EPYC).", "HSE06+SOC single point (64 atoms, 4 k-points): 8.8 min on 32 vCPUs (AMD EPYC).", "Together these used 5.4 vCPU-hours."]}}